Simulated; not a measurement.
{"formula": "CdSb2", "space_group": "Pna2_1", "property": "refractive index and optical absorption", "method": {"name": "r²SCAN+rVV10 by independent particles, moved to HSE06's gap, without excitons, local fields, phonons or spin–orbit coupling", "program": "dft", "known_error": "In our tests on 54 crystals with direct gaps over 1.2 eV, it missed the refractive index measured below the gap by 3% on average, while Abbe numbers were about a quarter too high, and absorption near the edge was often only half the measured."}, "notes": ["If p, d or f levels of Sb form a band edge, spin–orbit coupling mixes them, which can shrink the spread between polarisations.", "The onsets share the error of HSE06's gap. In our tests on 150 semiconductors to which it gave 1 to 4 eV, HSE06 missed the measured gap by 0.3 eV on average, and was up to about 1 eV too narrow in ionic ones.", "Coordinates of k are in the reciprocal axes of the conventional cell.", "The remaining notes are on the crystal's structure and ground state.", "Without spin–orbit coupling, a narrow gap in r²SCAN+rVV10 of a compound of Sb, Te, Hg or Tl can be too wide as well as too narrow."], "values": {"refractive_index_at_long_wavelengths": 3.41, "electronic_permittivity": 11.7, "refractive_index_at_589_nm": 4.6, "refractive_index_at_589_nm_by_polarisation": {"along a": 4.35, "along b": 4.83, "along c": 4.6}, "birefringence_at_long_wavelengths": 0.072, "birefringence_at_589_nm": 0.473, "abbe_number": null, "onset_of_direct_absorption_at_1_per_μm_eV": 1.35, "onset_above_band_gap_eV": 0.11, "onset_of_direct_absorption_at_10_per_μm_eV": 1.81, "direct_absorption_at_589_nm_per_μm": 28, "efficiency_of_an_ideal_solar_cell_0.5_μm_thick_by_direct_absorption_percent": 29.6}, "structure": {"cell": {"a": 11.131, "b": 6.187, "c": 6.156}, "sites": [["Cd", "4a", 0.1482, 0.1068, 0], ["Sb", "4a", 0.0036, 0.7591, 0.1597], ["Sb", "4a", 0.142, 0.423, 0.3297]], "relaxed_in": "r²SCAN+rVV10", "starting_structure": "a guess, made by putting other elements into another crystal's structure, and relaxing or resizing it with learned potentials"}, "ground_state": {"method": "r²SCAN+rVV10", "program": "dft", "energy_above_hull_meV_per_atom": 38, "magnetic_order": "none"}, "notes_on_the_results": {"notes": ["Every transition is moved up by 0.32 eV, which makes the least direct gap 1.24 eV, as in HSE06. That is also its band gap.", "The transition across r²SCAN+rVV10's least direct gap, at the zone-boundary point k = (0.5, 0.5, 0.5), is allowed: its Kane energy 2|p|²/m is 1.78 eV, as a mean over polarisations (5.3 along a, 0.00 along b and 0.00 along c). Several states lie at each end, and the Kane energy is summed over those at one end.", "Some polarisation reaches 1 per μm at 1.24 eV, and at 1.59 eV all of them do, a spread of 0.35 eV. By axis, it is first reached at 1.24 eV along a, 1.59 eV along b and 1.52 eV along c.", "Up to 8 eV, the mean ε₂, smoothed by 0.1 eV, has peaks of 13 at 2.3 eV, 14 at 2.9 eV and 15 at 3.7 eV.", "Light of 589 nm lies above the direct gap, so the index there is the real part of a complex one, which we haven't tested and which can change fast with the wavelength. The mean index doesn't rise from 656 nm to 486, where it is 4.47 and 3.84, so it has no Abbe number.", "Sunlight (AM1.5G) offers 38.2 mA/cm² above the band gap of 1.24 eV, of which a film 500 nm thick on a mirror, with no reflection at its front, absorbs 34.2. With only the radiative loss of a perfect absorber with that gap, a film's efficiency would be 29.6%.", "The remaining notes are on the crystal's structure and ground state.", "Another structure of this formula, one built by analogy with a form of CdAs₂, in space group I4_122, lies 18 meV per atom below the crystal."]}, "run_times": {"this_property": ["HSE06 single point with band energies (12 atoms, 54 k-points, bands at 8 k-points): 75 s on 32 vCPUs (AMD EPYC).", "r²SCAN+rVV10 single point with independent-particle optics, 2 runs (12 atoms, 72 k-points): 71 s (1 k-point for the optics, 21 empty bands) and 20 min (73 empty bands, k·p interpolation between the k-points) on 4 vCPUs (AMD EPYC).", "Together these used 2.1 vCPU-hours."]}}